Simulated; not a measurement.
{"formula": "CsPaH2F8", "space_group": "P-3", "property": "orbital make-up of the electronic states", "method": {"name": "r²SCAN, with Löwdin's projections of the states", "program": "our DFT code", "known_error": "In our tests on 61 crystals, our DFT code and VASP agreed within 0.05 eV on a centre and 1 point on a share nine times in ten, but another choice of orbitals often changes a share by 10 to 60% of itself, and typically moves a centre by 0.1 eV, or by 0.3 for an early metal's d and 0.7 for a metal's p."}, "notes": ["Our DFT code projects the states on free atoms' orbitals, made orthogonal by Löwdin's method, and our own script averages over energy, so counts and shares are approximate.", "A shell's centre is the mean energy of the middle 80% of its filled states, over all its element's atoms, and its marks are the means around their 10% and 90% points. Its count includes its share of the bonds, so a formally empty shell has one too.", "What a shell has below the lowest energy that is counted, as in the 2s bands of N, O and F, is left out, so its count can be short.", "Energies are from the valence-band top, and states are counted down to −12 eV, or −17 for Cs 5p. A shell may have gaps between its marks, so its centre is a mean and needn't be a level. Weight in a distant band can pull a mark far out, and the centre too.", "In reality the 5f states of Pa are much changed by spin–orbit coupling and by correlation, which are left out, so their figures are only a rough guide.", "The shares of the highest filled and the lowest empty state are means over any states that are degenerate with them. Those within 0.3 eV can differ, since a flatter band nearby can outweigh that state.", "The rest of the states lies in shells that aren't named, such as most elements' outer s, or in no orbital, as between the atoms. Most metals' empty p shells aren't projected on, so their neighbours' counts and shares take in part of that weight.", "The empty d shell of Cs isn't projected on, so the other atoms' shares take in part of that weight.", "The d shell of Pa is wide enough to take in part of the neighbours' states, so its weight in the filled states can be too high.", "These states are calculated without spin–orbit coupling, which would split Cs 5p.", "The remaining notes are on the crystal's structure and ground state.", "Few compounds of Pa have been made, so a missing competing phase is likelier than usual.", "Where empty 5f levels set the gap, that in r²SCAN can be far narrower than a hybrid functional's, and we haven't tested it against measurement.", "With spin–orbit coupling a gap in r²SCAN is usually too narrow, so it needn't be nearer the real one than the gap without."], "structure": {"cell": {"a": 5.214, "c": 8.421}, "sites": [["Cs", "1a", 0, 0, 0], ["Pa", "1b", 0, 0, 0.5], ["H", "2d", "1/3", "2/3", 0.2068], ["F", "2d", "1/3", "2/3", 0.0948], ["F", "6g", 0.0222, 0.3299, 0.347]], "relaxed_in": "r²SCAN", "starting_structure": "a calculated one from the Alexandria database"}, "values": {"filled_shells": {"Cs 5p": {"electrons_per_atom": 6.0, "centre_eV": -3.97, "lower_mark_eV": -4.1, "upper_mark_eV": -2.6}, "Pa 6d": {"electrons_per_atom": 1.3, "centre_eV": -2.21, "lower_mark_eV": -2.9, "upper_mark_eV": -1.6}, "Pa 5f": {"electrons_per_atom": 1.4, "centre_eV": -1.3, "lower_mark_eV": -1.9, "upper_mark_eV": -0.4}, "H 1s": {"electrons_per_atom": 0.2, "centre_eV": -5.29, "lower_mark_eV": -5.4, "upper_mark_eV": -4.3}, "F 2p": {"electrons_per_atom": 5.4, "centre_eV": -1.47, "lower_mark_eV": -3.6, "upper_mark_eV": -0.4}}, "shares_within_0.3_eV_of_the_valence_band_top_percent": {"F 2p": 90, "Pa 5f": 3, "the rest": 7}, "shares_within_0.3_eV_of_the_conduction_band_bottom_percent": {"Pa 5f": 99, "the rest": 1}, "shares_of_the_highest_filled_state_percent": {"F 2p": 89, "Pa 5f": 3, "the rest": 8}, "shares_of_the_lowest_empty_state_percent": {"Pa 5f": 99, "the rest": 1}}, "ground_state": {"method": "r²SCAN", "program": "our DFT code", "energy_above_hull_meV_per_atom": 49, "magnetic_order": "none"}, "notes_on_the_results": {"notes": ["The highest energy at which Cs 5p holds most of the states is −3.78 eV, and the next band begins 0.95 eV above that."]}, "run_times": {"this_property": ["Our DFT code, r²SCAN single point with density of states (12 atoms, 108 k-points, 1,008-point k-mesh for the density of states): 23 s on 16 vCPUs (Intel Xeon)."]}}